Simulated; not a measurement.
{"material": "amorphous SiO₂/largely crystalline HfO₂ with an oxide layer of 50% Nb and 50% Sc, at 10.9×10¹⁴ cations/cm²", "family": "thinner and thicker dipole layers between amorphous silica and largely crystalline hafnia", "design": {"dopant": "Nb", "codopant": "Sc", "share": 50, "cations": 12}, "added_cations_1e14_per_cm2": {"Nb": 5.44, "Sc": 5.44}, "method": "Learned potentials made this structure. NEP89 quenched the two films, and PET-MAD relaxed them, and then, with every mass set to 25 u, melted the middle of the stack at 5000 K, held it at 3200 K for 4.5 ps, cooled it to 1400 K in 9 ps and then to 100 K, and relaxed it. r²SCAN at 500 eV (PAW, Γ point, dipole correction) then relaxed it for up to 12 steps, towards 0.12 eV/Å. Atoms tagged 0 stayed where the potentials put them, and those tagged 2 moved as one body. The undoped stacks' and crystalline oxides' values were calculated beforehand in the DFT code, with the same PAW files. A threshold shift is the vacuum step of a blank, which is the same stack with a layer of HfO₂, less this stack's. The blank's layer has as many cations as this one. What HSE06 adds to the blank is taken from a blank with eight. No cell was tested for whether bonds still join the silica to the hafnia.", "check_against_measurements": "At this dose the method failed its check. With La, Al and Y, mean shifts from the blank were 0.37 V off, where predicting no shift gives 0.29, though the three came out in the measured order. From the stack with no layer, which wasn't the check's zero, they were 0.20 V off. The measured values were interpolated or scaled from other doses, and the other elements and quantities are unchecked at this one. No measured shift was compared for Nb. Measured with Sc alone, in other stacks: −0.05 V for a whole film of its oxide, with fixed charge taken out (Adachi et al., ECS Transactions 11(4), 157, 2007).", "limits": "There is no silicon channel, gate metal or fixed charge, and the layer was put at the interface by hand. The potentials have no explicit long-range electrostatics. PET-MAD's energies favour large dipoles more than r²SCAN's do, so it probably exaggerates differences between layers. The slab's free faces can set its gap. The melt's height is fixed by an assumed volume for each oxide, which the added thickness mostly repeats.", "note": "This is one small glass. Its step scatters from glass to glass by 0.6 to 1.2 V, depending on the layer, so only the mean of many is a prediction. A state's shares are as the DFT code divides it among the atoms, and another division would give other shares.", "zero_of_the_shifts": "The blank only adds HfO₂ to HfO₂, which should shift nothing, yet its vacuum step lies 0.41 ± 0.05 V from that of the stack with no layer, for an unknown cause. So the zero of these shifts is unsure by about that much, and those from the blank were mostly more negative than the measured ones. This layer's mean shift is negative from the blank and positive from the stack with no layer, so the calculation doesn't show which way it moves a threshold.", "threshold_shift_of_all_cells_V": {"mean": -0.199, "standard_error": 0.065, "cells": 128, "mean_from_the_stack_with_no_layer": 0.211}, "r2SCAN": {"vacuum_step_hafnia_less_silica_eV": -1.852, "slab_gap_eV": 3.091, "highest_filled_state_shares": {"Si": 0.0, "O": 0.94, "Hf": 0.05, "Sc": 0.0, "Nb": 0.0}, "lowest_empty_state_shares": {"Si": 0.0, "O": 0.31, "Hf": 0.03, "Sc": 0.05, "Nb": 0.61}, "threshold_shift_V": 0.164, "largest_force_left_eV_per_angstrom": 0.114, "dopants": {"Nb": {"effective_coordination_number": 4.9, "oxygen_bond_angstrom": 1.932, "share_of_its_oxygens_on_Si": 0.15, "share_of_its_oxygens_on_Hf": 0.38}, "Sc": {"effective_coordination_number": 4.81, "oxygen_bond_angstrom": 2.067, "share_of_its_oxygens_on_Si": 0.2, "share_of_its_oxygens_on_Hf": 0.36}}, "Si_O_Si_bridges": 44, "oxygens_on_one_Si": 8, "O_O_bonds": 0}, "structure_from_the_learned_potentials": {"cell_angstrom": [10.5, 10.5, 31.0], "elements": "Si O Si O O O O O O Si O O O O Si Si O Si O Si O O O O Si O Si Si O O Si O O Si Si Si O O O Si O Si O O O Si Si Si Si O O O O O O O O O O O Si Si O O Si O O Si O O O O Hf O O O O O O O O O O O Hf Hf Hf O Hf O O O O O Hf Hf O O Hf O Hf O O O Hf O O O O Hf Hf O O Hf O O O O Hf Hf O O Hf Hf O O Hf O O Hf O O O Hf Hf O O O Hf O Hf O Hf O O O Sc O O Sc O O Nb Sc O O O O O O O Nb O O O Nb O O O Sc Nb O Sc O O Nb O Nb Sc O", "tags": "111010101100101011100001100001100000100110101101111001101110001000011100111121222112111212221112212122221211222122212111211211122111122112212222111111111111111111111111111111111111", "positions_angstrom": [[5.202, 9.617, 13.458], [9.832, 1.18, 10.243], [2.597, 8.912, 11.853], [9.895, 1.526, 6.414], [5.442, 3.686, 12.863], [2.95, 8.216, 5.692], [3.718, 9.003, 13.044], [3.954, 6.67, 9.117], [9.578, 3.196, 11.971], [8.761, 2.135, 11.073], [7.539, 0.433, 5.646], [5.524, 9.154, 5.617], [1.727, 10.26, 12.101], [8.316, 4.594, 8.058], [6.9, 8.766, 10.945], [4.426, 3.384, 8.94], [2.927, 4.364, 12.415], [7.291, 4.246, 9.264], [1.593, 2.055, 10.913], [0.412, 2.685, 6.957], [1.203, 8.597, 7.604], [1.874, 0.763, 8.582], [1.94, 2.366, 6.541], [7.465, 5.436, 10.341], [8.206, 6.135, 11.59], [10.326, 4.081, 6.392], [7.068, 9.426, 6.088], [8.041, 10.284, 8.687], [0.317, 2.795, 8.586], [5.81, 8.137, 9.956], [1.943, 1.359, 12.34], [9.375, 7.399, 7.638], [2.1, 6.208, 7.187], [9.219, 7.242, 6.02], [4.06, 9.236, 6.347], [2.875, 1.327, 7.392], [1.05, 1.717, 13.702], [3.12, 4.274, 8.612], [8.546, 5.795, 5.695], [6.031, 4.977, 13.674], [6.213, 9.2, 12.294], [1.636, 7.568, 6.414], [8.022, 7.718, 11.376], [5.764, 4.244, 8.587], [7.708, 2.909, 10.095], [4.055, 3.274, 12.076], [8.265, 1.59, 6.523], [4.336, 8.208, 9.344], [0.604, 6.867, 10.828], [4.46, 3.059, 10.521], [7.577, 10.018, 10.18], [0.289, 7.352, 5.487], [3.415, 0.221, 6.348], [9.87, 6.052, 11.561], [3.328, 8.934, 10.399], [9.588, 9.929, 8.351], [7.368, 5.637, 12.94], [5.541, 0.7, 13.585], [7.926, 1.188, 12.124], [7.849, 1.303, 8.102], [10.303, 8.498, 8.401], [2.657, 5.803, 8.661], [1.474, 5.966, 9.79], [7.112, 9.356, 7.72], [8.732, 4.411, 6.514], [4.313, 8.902, 7.898], [8.168, 8.371, 5.486], [0.788, 1.61, 9.578], [3.459, 1.836, 12.621], [10.492, 8.086, 9.944], [4.19, 2.051, 8.038], [7.878, 3.098, 6.021], [4.946, 7.94, 18.483], [6.198, 0.979, 19.742], [9.757, 5.961, 19.901], [6.374, 4.645, 15.288], [0.863, 4.28, 25.513], [4.26, 3.208, 21.713], [4.365, 4.28, 25.513], [0.864, 9.529, 25.514], [9.616, 1.871, 23.504], [2.803, 3.372, 19.786], [0.895, 3.24, 21.445], [7.865, 9.528, 25.513], [7.852, 10.075, 20.071], [4.41, 4.68, 20.318], [6.15, 7.576, 21.46], [4.366, 9.529, 25.513], [2.865, 7.472, 21.358], [6.115, 9.846, 23.694], [6.113, 1.873, 23.504], [9.616, 9.846, 23.693], [1.048, 8.489, 21.262], [1.303, 9.376, 18.022], [0.99, 4.798, 20.162], [2.614, 8.378, 25.084], [4.361, 7.089, 25.451], [0.876, 3.913, 18.22], [9.616, 3.129, 25.086], [2.378, 6.938, 14.991], [4.365, 5.714, 23.983], [7.867, 4.279, 25.514], [7.867, 7.087, 25.454], [4.366, 1.839, 25.46], [9.685, 7.426, 21.353], [2.614, 4.598, 23.695], [7.91, 8.652, 21.701], [4.486, 8.49, 21.856], [9.616, 4.593, 23.691], [6.115, 3.128, 25.087], [9.616, 8.378, 25.085], [6.357, 3.778, 20.509], [0.865, 7.087, 25.458], [4.366, 0.467, 23.988], [2.609, 7.124, 23.5], [4.374, 5.948, 21.899], [0.866, 1.838, 25.459], [4.297, 0.75, 21.838], [7.884, 5.004, 19.968], [0.748, 9.922, 19.864], [2.617, 1.876, 23.505], [7.697, 3.066, 14.038], [9.777, 2.03, 21.401], [2.615, 3.13, 25.088], [0.884, 0.696, 21.759], [5.084, 9.884, 17.765], [2.684, 1.903, 21.296], [6.116, 4.596, 23.695], [6.116, 7.122, 23.502], [5.9, 1.967, 21.42], [7.858, 6.038, 21.725], [9.502, 8.828, 19.783], [7.89, 0.993, 21.742], [7.866, 0.464, 23.986], [0.864, 5.716, 23.984], [2.427, 0.673, 19.479], [2.377, 0.396, 16.099], [7.865, 1.837, 25.456], [0.866, 0.466, 23.987], [0.836, 6.004, 21.87], [7.867, 5.713, 23.984], [9.618, 7.121, 23.502], [6.115, 8.379, 25.083], [2.616, 9.85, 23.696], [5.526, 8.877, 14.828], [2.366, 4.171, 16.066], [2.943, 3.223, 17.767], [0.295, 9.238, 15.273], [3.358, 8.419, 16.922], [9.077, 2.193, 17.975], [0.018, 1.234, 16.944], [9.224, 1.039, 14.554], [3.1, 10.302, 17.727], [4.34, 7.437, 15.293], [4.732, 5.934, 13.952], [0.469, 4.681, 14.458], [4.621, 4.328, 18.14], [5.727, 6.324, 19.769], [9.428, 3.558, 16.348], [1.628, 7.584, 11.92], [9.046, 3.344, 19.957], [0.43, 4.663, 16.444], [7.931, 0.406, 18.074], [9.776, 0.891, 19.742], [7.665, 5.448, 18.016], [6.173, 1.093, 17.59], [4.141, 1.618, 17.605], [0.218, 6.412, 16.927], [2.669, 5.898, 19.955], [9.776, 3.152, 13.869], [6.196, 4.809, 17.123], [6.681, 0.974, 15.843], [1.369, 7.959, 16.408], [3.378, 8.423, 19.53], [6.44, 8.708, 19.64], [0.472, 0.53, 15.324], [6.908, 2.915, 17.682], [7.334, 1.334, 13.942], [2.502, 5.149, 14.151], [5.344, 6.595, 16.931]]}, "structure_after_r2SCAN": {"cell_angstrom": [10.5, 10.5, 31.0], "elements": "Si O Si O O O O O O Si O O O O Si Si O Si O Si O O O O Si O Si Si O O Si O O Si Si Si O O O Si O Si O O O Si Si Si Si O O O O O O O O O O O Si Si O O Si O O Si O O O O Hf O O O O O O O O O O O Hf Hf Hf O Hf O O O O O Hf Hf O O Hf O Hf O O O Hf O O O O Hf Hf O O Hf O O O O Hf Hf O O Hf Hf O O Hf O O Hf O O O Hf Hf O O O Hf O Hf O Hf O O O Sc O O Sc O O Nb Sc O O O O O O O Nb O O O Nb O O O Sc Nb O Sc O O Nb O Nb Sc O", "tags": "111010101100101011100001100001100000100110101101111001101110001000011100111121222112111212221112212122221211222122212111211211122111122112212222111111111111111111111111111111111111", "positions_angstrom": [[5.29, 9.74, 13.411], [9.904, 1.18, 10.254], [2.69, 8.965, 11.865], [9.895, 1.526, 6.414], [5.572, 3.702, 12.824], [2.95, 8.216, 5.692], [3.77, 9.114, 13.1], [3.954, 6.67, 9.117], [9.688, 3.252, 11.904], [8.848, 2.18, 11.042], [7.539, 0.433, 5.646], [5.524, 9.154, 5.617], [1.815, 10.324, 12.05], [8.316, 4.594, 8.058], [6.918, 8.766, 10.891], [4.426, 3.384, 8.94], [3.078, 4.4, 12.317], [7.296, 4.257, 9.261], [1.682, 2.122, 10.865], [0.412, 2.685, 6.957], [1.203, 8.597, 7.604], [1.874, 0.763, 8.582], [1.94, 2.366, 6.541], [7.509, 5.465, 10.319], [8.278, 6.173, 11.543], [10.326, 4.081, 6.392], [7.068, 9.426, 6.088], [8.041, 10.284, 8.687], [0.317, 2.795, 8.586], [5.892, 8.079, 9.872], [2.058, 1.421, 12.275], [9.375, 7.399, 7.638], [2.1, 6.208, 7.187], [9.219, 7.242, 6.02], [4.06, 9.236, 6.347], [2.875, 1.327, 7.392], [1.195, 1.837, 13.629], [3.12, 4.274, 8.612], [8.546, 5.795, 5.695], [6.154, 5.014, 13.601], [6.144, 9.25, 12.166], [1.636, 7.568, 6.414], [8.051, 7.756, 11.377], [5.764, 4.244, 8.587], [7.749, 2.93, 10.096], [4.187, 3.282, 12.042], [8.265, 1.59, 6.523], [4.391, 8.192, 9.331], [0.667, 6.919, 10.83], [4.558, 3.021, 10.497], [7.591, 10.042, 10.178], [0.289, 7.352, 5.487], [3.415, 0.221, 6.348], [9.934, 6.108, 11.554], [3.457, 8.949, 10.434], [9.588, 9.929, 8.351], [7.492, 5.659, 12.901], [5.698, 0.804, 13.529], [8.061, 1.208, 12.096], [7.849, 1.303, 8.102], [10.303, 8.498, 8.401], [2.657, 5.803, 8.661], [1.498, 5.98, 9.803], [7.112, 9.356, 7.72], [8.732, 4.411, 6.514], [4.313, 8.902, 7.898], [8.168, 8.371, 5.486], [0.832, 1.632, 9.572], [3.579, 1.854, 12.58], [10.538, 8.122, 9.946], [4.19, 2.051, 8.038], [7.878, 3.098, 6.021], [5.306, 8.122, 18.328], [6.539, 1.158, 19.627], [10.132, 6.16, 19.759], [6.517, 4.699, 15.196], [1.262, 4.509, 25.363], [4.634, 3.42, 21.565], [4.764, 4.51, 25.364], [1.263, 9.759, 25.364], [10.015, 2.1, 23.354], [3.164, 3.563, 19.648], [1.268, 3.447, 21.3], [8.264, 9.758, 25.363], [8.218, 10.256, 19.939], [4.781, 4.875, 20.168], [6.523, 7.772, 21.304], [4.765, 9.758, 25.364], [3.246, 7.674, 21.206], [6.514, 10.076, 23.544], [6.512, 2.102, 23.354], [10.015, 10.075, 23.543], [1.425, 8.692, 21.128], [1.643, 9.515, 17.928], [1.362, 4.993, 20.016], [3.013, 8.608, 24.934], [4.76, 7.318, 25.301], [1.21, 4.082, 18.089], [10.015, 3.358, 24.936], [2.603, 7.053, 14.928], [4.764, 5.943, 23.834], [8.266, 4.509, 25.364], [8.266, 7.317, 25.304], [4.765, 2.068, 25.311], [10.064, 7.626, 21.205], [3.013, 4.827, 23.545], [8.278, 8.862, 21.571], [4.871, 8.697, 21.705], [10.015, 4.822, 23.541], [6.514, 3.358, 24.937], [10.015, 8.607, 24.935], [6.736, 3.983, 20.362], [1.264, 7.316, 25.308], [4.765, 0.696, 23.838], [3.008, 7.354, 23.35], [4.774, 6.163, 21.741], [1.265, 2.068, 25.31], [4.682, 0.973, 21.69], [8.258, 5.218, 19.802], [1.108, 10.122, 19.74], [3.016, 2.106, 23.356], [7.892, 3.13, 13.985], [10.154, 2.236, 21.253], [3.014, 3.36, 24.938], [1.269, 0.909, 21.621], [5.386, 10.056, 17.643], [3.059, 2.104, 21.144], [6.515, 4.826, 23.546], [6.515, 7.351, 23.352], [6.284, 2.189, 21.284], [8.242, 6.243, 21.576], [9.869, 9.02, 19.656], [8.271, 1.203, 21.604], [8.265, 0.693, 23.836], [1.263, 5.945, 23.834], [2.769, 0.871, 19.325], [2.663, 0.538, 15.982], [8.264, 2.067, 25.306], [1.265, 0.695, 23.837], [1.226, 6.213, 21.72], [8.266, 5.942, 23.834], [10.017, 7.351, 23.352], [6.514, 8.608, 24.934], [3.015, 10.079, 23.547], [5.738, 8.993, 14.742], [2.637, 4.31, 15.911], [3.245, 3.393, 17.623], [0.563, 9.347, 15.187], [3.674, 8.551, 16.807], [9.396, 2.34, 17.874], [0.332, 1.339, 16.881], [9.412, 1.1, 14.524], [3.414, 10.463, 17.569], [4.567, 7.535, 15.191], [4.876, 6.002, 13.835], [0.689, 4.818, 14.33], [4.92, 4.522, 18.006], [6.118, 6.502, 19.602], [9.741, 3.665, 16.226], [1.71, 7.637, 11.915], [9.392, 3.542, 19.83], [0.718, 4.816, 16.305], [8.262, 0.6, 17.964], [10.139, 1.085, 19.61], [8.024, 5.612, 17.842], [6.455, 1.277, 17.527], [4.467, 1.804, 17.475], [0.488, 6.546, 16.837], [3.04, 6.086, 19.808], [9.962, 3.273, 13.799], [6.502, 4.976, 17.019], [6.91, 1.05, 15.782], [1.646, 8.095, 16.339], [3.75, 8.59, 19.396], [6.81, 8.896, 19.485], [0.662, 0.637, 15.233], [7.197, 3.091, 17.56], [7.512, 1.399, 13.907], [2.707, 5.292, 14.011], [5.685, 6.764, 16.786]]}, "run_times": ["melt and quench of 2 cells with the learned potential PET-MAD, 64 runs (180 atoms): 2,268 to 5,567 s each on 4 vCPUs (AMD EPYC, Intel Xeon).", "r²SCAN relaxation, 128 runs (180 atoms): 93 to 1,139 s each on 16 vCPUs (AMD EPYC, Intel Xeon).", "HSE06 single point, 4 runs (180 atoms): 490 to 1,133 s each on 16 vCPUs (AMD EPYC, Intel Xeon)."]}